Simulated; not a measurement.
{"formula": "HfTi3P4", "space_group": "P3m1", "property": "orbital make-up of the electronic states", "method": {"name": "r²SCAN, with Löwdin's projections of the states", "program": "our DFT code", "known_error": "In our tests on 61 crystals, our DFT code and VASP agreed within 0.05 eV on a centre and 1 point on a share nine times in ten, but another choice of orbitals often changes a share by 10 to 60% of itself, and typically moves a centre by 0.1 eV, or by 0.3 for an early metal's d and 0.7 for a metal's p."}, "notes": ["Our DFT code projects the states on free atoms' orbitals, made orthogonal by Löwdin's method, and our own script averages over energy, so counts and shares are approximate.", "A shell's centre is the mean energy of the middle 80% of its filled states, over all its element's atoms, and its marks are the means around their 10% and 90% points. Its count includes its share of the bonds, so a formally empty shell has one too.", "Energies are from the Fermi level, and states are counted down to −17 eV. A shell may have gaps between its marks, so its centre is a mean and needn't be a level. Weight in a distant band can pull a mark far out, and the centre too.", "Densities of states are of both spins, and are converged to about 5%, except beside narrow peaks and in dips. Those at the Fermi level are averaged over about 0.1 eV, so beside a steep edge they take in its tail.", "The rest of the states lies in shells that aren't named, such as most elements' outer s, or in no orbital, as between the atoms. Most metals' empty p shells aren't projected on, so their neighbours' counts and shares take in part of that weight.", "These states are calculated without spin–orbit coupling, which would split Hf 5d."], "structure": {"cell": {"a": 3.546, "c": 11.839}, "sites": [["Hf", "1a", 0, 0, 0], ["Ti", "1a", 0, 0, 0.2725], ["Ti", "1b", "1/3", "2/3", 0.4985], ["Ti", "1b", "1/3", "2/3", 0.7603], ["P", "1a", 0, 0, 0.6292], ["P", "1b", "1/3", "2/3", 0.1413], ["P", "1c", "2/3", "1/3", 0.3854], ["P", "1c", "2/3", "1/3", 0.872]], "relaxed_in": "r²SCAN", "starting_structure": "a calculated one from the Open Quantum Materials Database"}, "values": {"filled_shells": {"Hf 5d": {"electrons_per_atom": 3.2, "centre_eV": null, "lower_mark_eV": null, "upper_mark_eV": -0.7}, "Ti 3d": {"electrons_per_atom": 3.0, "centre_eV": -2.73, "lower_mark_eV": -6.9, "upper_mark_eV": -0.4}, "P 3p": {"electrons_per_atom": 3.8, "centre_eV": -3.93, "lower_mark_eV": -5.8, "upper_mark_eV": -2.2}}, "states_at_the_fermi_level_per_eV_per_atom": 0.37, "mean_states_per_eV_per_atom_in_ranges_from_the_fermi_level": {"−1.5 to 0 eV": 0.35, "−0.3 to 0 eV": 0.34, "0 to 0.3 eV": 0.37, "0 to 1.5 eV": 0.77}, "shares_at_the_fermi_level_percent": {"Ti 3d": 75, "Hf 5d": 14, "P 3p": 5, "the rest": 6}, "states_at_the_fermi_level_per_eV_per_atom_of_its_element": {"Hf 5d": 0.42, "Ti 3d": 0.74, "P 3p": 0.04}}, "ground_state": {"method": "r²SCAN", "program": "our DFT code", "energy_above_hull_meV_per_atom": 7, "magnetic_order": "none"}, "notes_on_the_results": {"notes": ["Part of Hf 5d lies far down, among the s bands, which pull its lower mark down to −9.7 eV, and can pull its centre too, which comes out at −3.76 eV, so neither is given as a value.", "Within 1.5 eV of the Fermi level the density of states, per eV and atom and averaged over about 0.1 eV, is highest (1.38) at +1.45 eV. Within 1.5 eV of the Fermi level it is lowest (0.19) at −1.45 eV."]}, "run_times": {"this_property": ["Our DFT code, r²SCAN single point with density of states (8 atoms, 432 k-points, 2,646-point k-mesh for the density of states): 23 s on 16 vCPUs (AMD EPYC)."]}}